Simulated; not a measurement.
{"formula": "AuOF", "space_group": "R-3", "property": "point defect", "of": {"defect": "interstitial H"}, "method": {"name": "DD-RSH-CAM supercell at one k-point, with the atoms held where r²SCAN left them after a search in PBEsol, and corrected for its size", "program": "VASP 6.6.1, with our DFT code for the band gap and the permittivities, and pydefect 0.10.1 for the correction", "known_error": "Hydrogen's levels were 0.13 eV from measured ones on average in eight semiconductors, though in wide gaps it came out deep where a shallow state is also seen."}, "notes": ["Charges from +1 to −3 were calculated, in a supercell of 72 atoms whose images lie 11.3 Å apart. There, at one mean-value k-point, away from Γ, VASP relaxed 18 defect structures with PBEsol, and then, with r²SCAN, the best at each charge that the defect held. A relaxation stops, often at its first step in the second functional, once it is predicted to gain under 4 meV more in the first or 8 meV in the second, and that gain is counted. One that runs out of steps may have up to 50 meV left. The size correction (after Kumagai and Oba) uses a static permittivity of 4.9 to 5.1 by axis.", "Each charge's spin was chosen at a k-point that splits degenerate levels, and in PBEsol unless another came close there, so a higher one may be the true one. Only its likeliest places were calculated, so a lower one may have been missed. Only the nearest neighbours are listed, so longer bonds may be left out.", "The remaining notes are on the crystal's structure and ground state.", "In our tests on compounds of Rh, Ir, Pd, Pt or Au with oxygen or a halogen, the gap in r²SCAN was typically 30 to 50% narrower than HSE06's, which may itself be too wide."], "caution": "Some of these results are doubtful; see the notes after them.", "structure": {"cell": {"a": 13.35, "c": 6.239}, "sites": [["Au", "18f", 0.0537, 0.4658, 0.1795], ["O", "18f", 0.0054, 0.5837, 0.1201], ["F", "18f", 0.0725, 0.2136, 0.7899]], "relaxed_in": "r²SCAN", "starting_structure": "a guess, made by putting other elements into another crystal's structure, and relaxing or resizing it with learned potentials"}, "values": {"host_band_gap_eV": 5.21, "stable_charges": [1, 0], "further_charges_may_be_stable": true, "transition_levels": [{"charges": "+1/0", "above_valence_band_eV": 2.72, "below_conduction_band_eV": 2.49}]}, "ground_state": {"method": "r²SCAN", "program": "our DFT code", "energy_above_hull_meV_per_atom": 0, "magnetic_order": "none"}, "notes_on_the_results": {"notes": ["VASP then ran DD-RSH-CAM on four of the defect's structures and on the perfect cell, with the atoms held. Those are the states that were stable in r²SCAN or might become so, and the hybrid hasn't tested any other charge. The valence-band top is the perfect cell's highest level, moved by r²SCAN's step from its k-point to the true top, and the gap of 5.2 eV is DD-RSH-CAM's by our DFT code. These values leave out spin–orbit coupling, which narrows the ground state's gap by 0.03 eV. DD-RSH-CAM's share of exact exchange falls from 100% at short range to 25% at long range, which is the inverse of the crystal's electronic permittivity, and is half way between at 0.4 Å. Where a band edge is made of d levels whose shell isn't full, DD-RSH-CAM's gap can be far too wide: by 1 to 3 eV in the monoxides from MnO to NiO (Liu et al., 2020, J. Phys.: Condens. Matter 32, 015502). In our tests it is 0.7 eV too wide in TiO₂, whose shell is empty, and in LiCoO₂, whose cobalt has no moment, it is 6.5 eV where HSE06 gives 4.2.", "A charge of −1 or −2 isn't counted, since its last carriers may belong to the host, and stay near the defect only in so small a cell. But it may be a real state of the defect.", "As the Fermi level rises through the gap, the defect's charge seems to go from +1 to 0, then −1, then −2. (+1/0) lies 2.72 eV above the valence-band top and 2.49 eV below the conduction-band bottom. (0/−1) isn't settled, and came out 4.51 eV above the valence-band top and 0.70 eV below the conduction-band bottom. (−1/−2) isn't settled, and came out 5.09 eV above the valence-band top and 0.11 eV below the conduction-band bottom.", "Counting from the valence-band top, the study from r²SCAN's energies, in HSE06's gap of 3.2 eV, has (+1/0) at 1.75 eV. That puts (+1/0) 1.48 eV below HSE06's conduction-band bottom.", "At a charge of +1, it has 1 O at 1.09 Å. At a charge of 0, with one unpaired electron and 85% of the atoms' spin on one Au and one O, it has 1 F at 0.95 Å, and one F atom has moved 1.1 Å towards it. At a charge of −1, with two unpaired electrons and 71% of the atoms' spin on two Au and one O, it has 1 F at 0.97 Å, and one F atom has moved 1.0 Å towards it. At a charge of −2, with one unpaired electron and 53% of the atoms' spin on one Au, it has 1 F at 0.96 Å, and one F atom has moved 1.3 Å towards it.", "At a charge of −1, DD-RSH-CAM leaves a force of 2.1 eV/Å, net of any in the perfect cell, on an atom, so that state might gain up to some tenths of an eV by relaxing.", "That near the conduction-band bottom, and at so high a charge, (−1/−2) may not lie in the gap at all, given the error of the correction for the cell's size."]}, "run_times": {"this_property": ["Our DFT code, r²SCAN DFPT permittivity and Born charges with their ground state (18 atoms, 54 k-points, further k-points of its own for the field's response): 25 s on 16 vCPUs (AMD EPYC).", "Our DFT code, RPA@r²SCAN dielectric matrix at one q-point with its ground state (18 atoms, 2 k-points, 1,339 empty bands, 150 eV screening cutoff): 31 s on 16 vCPUs (AMD EPYC).", "Our DFT code, DD-RSH-CAM single point (18 atoms, 32 k-points): 85 s on 16 vCPUs (AMD EPYC).", "Our DFT code, DD-RSH-CAM's screened stand-in single point with band energies (18 atoms, 32 k-points, bands at 2 k-points): 1.9 min on 16 vCPUs (AMD EPYC).", "Our DFT code, r²SCAN single point (18 atoms, 32 k-points): 9 s on 4 vCPUs (AMD EPYC).", "Our DFT code, HSE06 single point with band energies (18 atoms, 32 k-points, bands at 2 k-points): 71 s on 16 vCPUs (AMD EPYC).", "Our DFT code, r²SCAN single point with band energies (18 atoms, 80 k-points, bands at 4 k-points): 12 s on 4 vCPUs (AMD EPYC).", "Our DFT code, r²SCAN DFPT Γ-point phonons, permittivity and Born charges with their ground state (18 atoms, 54 k-points, further k-points of its own for the field's response): 44 s on 16 vCPUs (AMD EPYC).", "pydefect, finite-size charge corrections, 22 runs: 2 to 3 s each on 4 vCPUs, summing to 51 s.", "Its runs, timed or not, include those on the perfect crystal, and the semilocal search for the defect's structures."]}}